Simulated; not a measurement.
{"formula": "Y5Sn2Sb2", "space_group": "Cmce", "property": "Mössbauer parameters", "of": {"nucleus": "119Sn"}, "method": {"name": "r²SCAN+rVV10", "program": "dft", "known_error": "In our tests its isomer shifts missed 27 measured ones by 0.12 mm/s on average, and its splittings were typically a quarter off, and too large for tin(II)."}, "notes": ["The parameters are for atoms at rest. Velocities are for the γ ray of 23.87 keV. The splitting has the sign of eQVzz, for the excited level's tabulated quadrupole moment Q of −132 mb (Stone, IAEA, INDC(NDS)-0833, 2021).", "The hyperfine field rests on the calculated magnetic order, leaves out its orbital and dipolar parts, and isn't given as a value. At Sb in Pd₂MnSb it was 15% too large (Phys. Rev. C 13, OSTI 7362589).", "The isomer shift is against CaSnO₃ or SnO₂, from the density at the nucleus by a straight line that is fitted to the measured shifts of 27 sites. How well it ranks similar crystals hasn't been tested.", "Spin–orbit coupling is left out, which can move the gradients at and beside Sn and Sb. In our tests it moved some heavy elements' by next to nothing, and Bi's in Bi₂Se₃ by over half.", "The gradients are those of the magnetic state, whose order, uneven filling of the orbitals or slight distortion can give a site a gradient or an asymmetry that the structure's symmetry forbids."], "caution": "The crystal's structure or ground state is in some doubt; see the notes after the results.", "values": {"sites": {"Sn": {"isomer_shift_mm_per_s": 1.78, "quadrupole_splitting_mm_per_s": -0.88, "Vzz_1e21_V_per_m2": 10.6, "asymmetry": 0.14, "Vzz_axis": "towards a neighbouring Sn", "contact_hyperfine_field_T": null}}}, "structure": {"cell": {"a": 15.334, "b": 8.117, "c": 8.142}, "sites": [["Y", "4a", 0, 0, 0], ["Y", "16g", 0.1353, 0.1658, 0.3362], ["Sn", "8f", 0, 0.1366, 0.6363], ["Sb", "8d", 0.2027, 0, 0]], "relaxed_in": "r²SCAN+rVV10", "starting_structure": "a calculated one from the Alexandria database"}, "ground_state": {"method": "r²SCAN+rVV10", "program": "dft", "energy_above_hull_meV_per_atom": 11, "magnetic_order": "ferromagnetic"}, "notes_on_the_results": {"notes": ["At Sn the calculation gives a contact hyperfine field of −6.8 T, counted as positive along the crystal's net spin moment.", "By Löwdin's projections, Sn's valence shell holds 1.33 s and 3.26 p electrons, of which the p orbital along the axis of Vzz holds 0.96 electrons, and the two across it 1.15 each on average. These counts move charge from anions to cations, so they compare only between sites with like neighbours, and to about 0.03 electron. In our tests an imbalance of under 0.2 electron followed the gradient poorly. In a few test crystals an s electron was worth about +3.6 mm/s of shift, and a p electron −0.4.", "The remaining notes are on the crystal's structure and ground state.", "DFT often gives a metal weak moments that the real one lacks, so this one's may not be real."]}, "run_times": {"this_property": ["r²SCAN+rVV10 single point with electric field gradients, 2 runs (18 atoms, spin-polarised): 70 s (200 k-points) and 2.4 min (448 k-points) on 16 vCPUs (AMD EPYC).", "r²SCAN+rVV10 single point (18 atoms, 200 k-points, spin-polarised): 75 s on 16 vCPUs (AMD EPYC).", "Together these used 76 vCPU-minutes."]}}